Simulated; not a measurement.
{"material": "amorphous SiO₂/largely crystalline HfO₂ with an oxide layer of 75% Lu and 25% Sn", "family": "dipole layers between amorphous silica and largely crystalline hafnia", "design": {"dopant": "Sn", "codopant": "Lu", "share": 75}, "added_cations_1e14_per_cm2": {"Lu": 5.44, "Sn": 1.81}, "method": "Learned potentials made this structure. NEP89 quenched the two films, and PET-MAD relaxed them, and then, with every mass set to 25 u, melted the middle of the stack at 5000 K, held it at 3200 K for 4.5 ps, cooled it to 1400 K in 9 ps and then to 100 K, and relaxed it. r²SCAN at 500 eV (PAW, Γ point, dipole correction) then relaxed it for up to 12 steps, towards 0.12 eV/Å. Atoms tagged 0 stayed where the potentials put them, and those tagged 2 moved as one body. The undoped stacks' and crystalline oxides' values were calculated beforehand in the DFT code, with the same PAW files. A threshold shift is the vacuum step of a blank, which is the same stack with a layer of HfO₂, less this stack's.", "check_against_measurements": "This method missed its check: for six elements, differences between mean shifts were 0.32 V off, where 0.25 was allowed and predicting no change gives 0.44. That supports a large change's direction, and not its size. The other quantities are unchecked. No measured shift was compared for Lu. No measured shift was compared for Sn.", "limits": "There is no silicon channel, gate metal or fixed charge, and the layer was put at the interface by hand. The potentials have no explicit long-range electrostatics. PET-MAD's energies favour large dipoles more than r²SCAN's do, so it probably exaggerates differences between layers. The slab's free faces can set its gap. The melt's height is fixed by an assumed volume for each oxide, which the added thickness mostly repeats.", "note": "This is one small glass. Its step scatters from glass to glass by 0.6 to 1.2 V, depending on the layer, so only the mean of many is a prediction. A state's shares are as the DFT code divides it among the atoms, and another division would give other shares.", "zero_of_the_shifts": "The blank only adds HfO₂ to HfO₂, which should shift nothing, yet its vacuum step lies 0.26 ± 0.05 V from that of the stack with no layer, for an unknown cause. So the zero of these shifts is unsure by about that much, and those from the blank were mostly more negative than the measured ones.", "threshold_shift_of_all_cells_V": {"mean": -0.332, "standard_error": 0.072, "cells": 120, "mean_from_the_stack_with_no_layer": -0.061}, "r2SCAN": {"vacuum_step_hafnia_less_silica_eV": -0.781, "slab_gap_eV": 1.205, "highest_filled_state_shares": {"O": 0.95, "Si": 0.0, "Hf": 0.05, "Lu": 0.0, "Sn": 0.0}, "lowest_empty_state_shares": {"O": 0.53, "Si": 0.03, "Hf": 0.0, "Lu": 0.01, "Sn": 0.43}, "threshold_shift_V": -0.364, "largest_force_left_eV_per_angstrom": 0.187, "dopants": {"Lu": {"effective_coordination_number": 5.23, "oxygen_bond_angstrom": 2.214, "share_of_its_oxygens_on_Si": 0.42, "share_of_its_oxygens_on_Hf": 0.62}, "Sn": {"effective_coordination_number": 4.45, "oxygen_bond_angstrom": 1.989, "share_of_its_oxygens_on_Si": 0.67, "share_of_its_oxygens_on_Hf": 0.22}}, "Si_O_Si_bridges": 40, "oxygens_on_one_Si": 16, "O_O_bonds": 0}, "structure_from_the_learned_potentials": {"cell_angstrom": [10.5, 10.5, 29.0], "elements": "O O O O O O O O O Si O O Si Si O Si Si Si O O O O O O O Si O O O O O Si O O O O O O O O O O Si Si Si O Si O O O Si O O O Si Si O O Si Si Si O Si O Si Si O O Si O Si Si O Hf O O Hf Hf Hf O O Hf Hf O O O O Hf O O O O Hf Hf Hf Hf Hf O O O O Hf Hf O O O Hf O Hf O O O Hf Hf O O Hf O O Hf O Hf O O O Hf Hf O O O O O O Hf O O O O O O O O O O O Lu O O O Lu O Lu Lu O Lu O O O O O Lu Sn Sn O O", "tags": "011011101101010001010010001001110010000111001101111111010001000001001111211122121221111211221111112221122222122211212222221212211111221222121111111111111111111111111", "positions_angstrom": [[2.528, 2.356, 7.78], [2.5, 7.545, 11.077], [9.609, 0.682, 10.341], [9.384, 2.866, 5.507], [2.798, 0.578, 12.292], [7.376, 4.989, 11.692], [10.49, 1.377, 12.589], [5.701, 1.542, 8.165], [4.355, 2.02, 10.684], [2.418, 8.376, 9.724], [9.777, 0.232, 5.777], [9.151, 8.694, 10.624], [1.121, 2.605, 8.554], [10.345, 1.916, 11.063], [4.651, 5.591, 5.237], [5.046, 5.304, 8.391], [5.757, 1.38, 6.552], [10.035, 9.728, 9.742], [10.267, 6.33, 7.593], [9.371, 3.206, 11.146], [6.161, 8.542, 7.895], [0.676, 4.146, 8.397], [1.22, 8.93, 13.289], [8.3, 8.687, 6.225], [2.06, 7.514, 8.378], [2.782, 2.344, 6.161], [1.55, 0.845, 14.551], [6.246, 7.569, 5.452], [6.214, 5.723, 7.36], [1.147, 9.46, 9.793], [1.148, 2.217, 10.127], [8.919, 4.809, 11.277], [2.756, 3.814, 5.473], [6.211, 10.37, 6.078], [6.917, 2.128, 10.403], [10.495, 1.789, 7.712], [9.468, 9.701, 8.231], [2.093, 6.323, 6.068], [4.251, 1.66, 5.939], [3.957, 8.983, 9.455], [3.721, 2.879, 13.261], [6.46, 8.44, 10.503], [6.706, 8.83, 6.398], [8.045, 3.649, 6.093], [2.205, 10.196, 13.572], [9.586, 1.621, 15.218], [3.29, 5.213, 6.056], [10.017, 9.693, 15.771], [5.298, 8.621, 16.18], [4.942, 6.606, 9.344], [4.07, 1.614, 12.26], [5.401, 3.973, 9.223], [7.51, 10.007, 12.395], [7.468, 10.209, 15.362], [1.117, 7.121, 7.107], [0.338, 1.83, 14.134], [1.428, 1.684, 5.512], [7.371, 4.934, 5.265], [9.78, 4.975, 8.359], [4.095, 4.325, 13.994], [6.162, 5.963, 5.754], [6.855, 2.518, 6.117], [9.676, 9.382, 6.66], [8.59, 4.231, 7.533], [10.389, 1.69, 6.081], [5.391, 8.18, 9.297], [3.717, 4.89, 7.586], [0.492, 8.458, 6.415], [7.755, 8.701, 11.49], [9.175, 5.377, 9.776], [5.582, 2.393, 9.603], [8.872, 0.311, 15.937], [3.6, 9.041, 23.763], [1.547, 5.664, 15.946], [5.747, 2.93, 19.075], [8.069, 3.011, 13.667], [1.851, 2.64, 23.333], [1.852, 7.889, 23.33], [0.085, 3.875, 18.499], [7.103, 6.6, 23.699], [5.398, 7.511, 13.334], [3.6, 5.225, 22.232], [5.351, 7.888, 23.331], [10.471, 7.013, 15.871], [3.599, 1.782, 18.294], [3.564, 5.375, 12.873], [7.108, 5.447, 20.147], [0.105, 10.476, 22.232], [0.18, 5.371, 20.096], [0.492, 7.736, 19.096], [0.099, 3.791, 23.756], [5.35, 9.356, 21.943], [1.852, 1.138, 19.239], [5.172, 1.05, 19.524], [5.411, 6.595, 19.61], [0.401, 8.543, 17.14], [7.183, 4.188, 18.388], [3.67, 5.32, 20.134], [0.102, 6.601, 23.699], [3.603, 1.351, 23.705], [1.852, 4.105, 21.941], [3.673, 8.892, 17.393], [1.93, 6.49, 19.62], [8.854, 9.36, 21.939], [1.854, 1.378, 21.751], [8.855, 6.63, 21.745], [8.851, 2.638, 23.325], [0.102, 9.043, 23.757], [8.99, 1.131, 19.418], [7.098, 3.789, 23.752], [5.348, 1.376, 21.745], [7.102, 1.35, 23.696], [8.893, 6.961, 19.401], [8.854, 3.947, 15.143], [5.351, 6.628, 21.747], [7.14, 0.338, 20.0], [5.35, 2.639, 23.326], [8.851, 4.108, 21.938], [8.857, 1.38, 21.743], [0.101, 5.224, 22.231], [1.854, 6.627, 21.747], [7.102, 10.473, 22.23], [0.107, 0.16, 20.129], [3.601, 3.792, 23.758], [1.946, 9.956, 17.755], [7.1, 5.225, 22.23], [3.601, 10.474, 22.236], [0.112, 4.268, 16.494], [3.231, 4.532, 15.392], [8.348, 5.812, 14.548], [5.46, 5.362, 18.053], [3.485, 0.162, 20.215], [1.854, 9.353, 21.939], [8.853, 7.891, 23.327], [5.193, 10.086, 18.199], [3.601, 6.6, 23.702], [0.102, 1.35, 23.702], [5.349, 4.106, 21.936], [1.956, 5.293, 17.986], [7.102, 9.041, 23.756], [8.749, 3.107, 19.305], [3.686, 7.691, 19.02], [1.818, 3.179, 19.388], [8.975, 8.349, 17.909], [9.962, 5.577, 12.265], [3.728, 3.886, 18.418], [5.382, 0.935, 12.952], [8.872, 5.477, 18.18], [6.918, 7.83, 19.21], [3.115, 7.46, 13.049], [7.631, 3.548, 16.591], [6.993, 9.234, 17.49], [5.756, 9.484, 14.157], [8.049, 7.562, 12.625], [10.027, 7.304, 13.778], [3.545, 9.452, 14.154], [5.676, 4.579, 14.186], [0.126, 1.824, 18.224], [8.4, 0.532, 17.505], [2.314, 7.565, 16.569], [7.342, 1.625, 12.326], [6.761, 6.019, 13.296], [1.431, 4.594, 12.415], [0.49, 3.435, 14.105], [1.409, 6.174, 13.898]]}, "structure_after_r2SCAN": {"cell_angstrom": [10.5, 10.5, 29.0], "elements": "O O O O O O O O O Si O O Si Si O Si Si Si O O O O O O O Si O O O O O Si O O O O O O O O O O Si Si Si O Si O O O Si O O O Si Si O O Si Si Si O Si O Si Si O O Si O Si Si O Hf O O Hf Hf Hf O O Hf Hf O O O O Hf O O O O Hf Hf Hf Hf Hf O O O O Hf Hf O O O Hf O Hf O O O Hf Hf O O Hf O O Hf O Hf O O O Hf Hf O O O O O O Hf O O O O O O O O O O O Lu O O O Lu O Lu Lu O Lu O O O O O Lu Sn Sn O O", "tags": "011011101101010001010010001001110010000111001101111111010001000001001111211122121221111211221111112221122222122211212222221212211111221222121111111111111111111111111", "positions_angstrom": [[2.528, 2.356, 7.78], [2.465, 7.565, 11.059], [9.615, 0.665, 10.251], [9.384, 2.866, 5.507], [2.828, 0.454, 12.148], [7.397, 5.072, 11.611], [10.515, 1.317, 12.502], [5.701, 1.542, 8.165], [4.324, 1.934, 10.54], [2.432, 8.395, 9.694], [9.777, 0.232, 5.777], [9.218, 8.664, 10.616], [1.121, 2.605, 8.554], [10.33, 1.865, 10.992], [4.651, 5.591, 5.237], [5.046, 5.304, 8.391], [5.757, 1.38, 6.552], [10.072, 9.704, 9.709], [10.267, 6.33, 7.593], [9.371, 3.161, 11.063], [6.161, 8.542, 7.895], [0.676, 4.146, 8.397], [1.259, 8.997, 13.27], [8.3, 8.687, 6.225], [2.06, 7.514, 8.378], [2.782, 2.344, 6.161], [1.675, 0.922, 14.459], [6.246, 7.569, 5.452], [6.214, 5.723, 7.36], [1.184, 9.498, 9.765], [1.168, 2.276, 10.157], [8.883, 4.726, 11.185], [2.756, 3.814, 5.473], [6.211, 10.37, 6.078], [6.893, 2.181, 10.449], [10.495, 1.789, 7.712], [9.468, 9.701, 8.231], [2.093, 6.323, 6.068], [4.251, 1.66, 5.939], [3.975, 8.986, 9.46], [3.566, 2.801, 13.009], [6.499, 8.398, 10.475], [6.706, 8.83, 6.398], [8.045, 3.649, 6.093], [2.28, 10.228, 13.518], [9.712, 1.628, 15.07], [3.29, 5.213, 6.056], [9.957, 9.54, 15.448], [5.488, 8.528, 15.963], [4.928, 6.605, 9.348], [4.058, 1.527, 12.089], [5.405, 3.981, 9.234], [7.529, 10.066, 12.245], [7.512, 10.374, 15.039], [1.117, 7.121, 7.107], [0.425, 1.825, 13.991], [1.428, 1.684, 5.512], [7.371, 4.934, 5.265], [9.78, 4.975, 8.359], [3.964, 4.261, 13.596], [6.162, 5.963, 5.754], [6.855, 2.518, 6.117], [9.676, 9.382, 6.66], [8.59, 4.231, 7.533], [10.389, 1.69, 6.081], [5.4, 8.168, 9.282], [3.717, 4.89, 7.586], [0.492, 8.458, 6.415], [7.794, 8.724, 11.421], [9.165, 5.394, 9.754], [5.594, 2.397, 9.567], [8.928, 0.3, 15.685], [3.75, 8.898, 23.502], [1.606, 5.721, 15.869], [5.874, 2.826, 18.914], [8.241, 3.176, 13.545], [2.001, 2.497, 23.072], [2.002, 7.746, 23.07], [0.21, 3.749, 18.266], [7.253, 6.457, 23.438], [5.32, 7.463, 13.171], [3.75, 5.082, 21.971], [5.502, 7.745, 23.07], [10.504, 7.007, 15.89], [3.738, 1.674, 18.083], [3.215, 5.202, 12.389], [7.265, 5.365, 19.884], [0.255, 10.333, 21.971], [0.303, 5.252, 19.815], [0.667, 7.617, 18.864], [0.249, 3.648, 23.495], [5.5, 9.213, 21.682], [2.0, 1.051, 19.067], [5.309, 0.94, 19.317], [5.515, 6.497, 19.366], [0.494, 8.591, 17.086], [7.283, 4.073, 18.224], [3.803, 5.213, 19.885], [0.252, 6.458, 23.438], [3.753, 1.208, 23.444], [2.002, 3.962, 21.68], [3.817, 8.835, 17.155], [2.075, 6.37, 19.414], [9.004, 9.216, 21.678], [2.004, 1.235, 21.49], [9.005, 6.487, 21.484], [9.001, 2.495, 23.065], [0.252, 8.9, 23.496], [9.138, 1.019, 19.207], [7.249, 3.646, 23.491], [5.498, 1.234, 21.484], [7.253, 1.206, 23.435], [8.991, 6.815, 19.199], [8.83, 4.071, 15.129], [5.501, 6.484, 21.486], [7.287, 0.18, 19.682], [5.5, 2.496, 23.065], [9.001, 3.965, 21.677], [9.007, 1.237, 21.482], [0.251, 5.081, 21.97], [2.004, 6.484, 21.487], [7.252, 10.33, 21.969], [0.255, 0.016, 19.852], [3.752, 3.649, 23.498], [2.072, 9.901, 17.535], [7.251, 5.082, 21.97], [3.752, 10.331, 21.976], [0.182, 4.216, 16.232], [3.135, 4.649, 14.938], [8.233, 5.916, 14.56], [5.57, 5.238, 17.827], [3.624, 0.014, 19.952], [2.004, 9.21, 21.678], [9.003, 7.748, 23.066], [5.292, 10.011, 17.952], [3.751, 6.457, 23.442], [0.252, 1.207, 23.442], [5.499, 3.963, 21.676], [2.117, 5.184, 17.74], [7.252, 8.898, 23.495], [8.884, 3.002, 19.051], [3.809, 7.576, 18.735], [1.939, 3.089, 19.156], [9.127, 8.406, 17.877], [10.007, 5.472, 12.14], [3.877, 3.759, 18.232], [5.357, 0.956, 12.88], [8.958, 5.396, 17.889], [7.021, 7.71, 18.952], [3.093, 7.52, 13.006], [7.55, 3.426, 16.373], [7.125, 9.189, 17.374], [5.809, 9.468, 14.01], [8.062, 7.654, 12.651], [9.989, 7.742, 13.972], [3.59, 9.47, 14.131], [5.515, 4.578, 13.655], [0.266, 1.723, 17.99], [8.545, 0.46, 17.256], [2.416, 7.562, 16.314], [7.341, 1.684, 12.368], [6.772, 6.077, 13.199], [1.274, 4.841, 12.598], [0.683, 3.421, 13.817], [1.315, 6.39, 13.815]]}, "run_times": ["melt and quench of 2 cells with the learned potential PET-MAD, 64 runs (165 atoms): 3,863 to 7,156 s each on 4 vCPUs (AMD EPYC).", "r²SCAN relaxation, 128 runs (165 atoms): 141 to 1,082 s each on 16 vCPUs (AMD EPYC, Intel Xeon).", "HSE06 single point, 4 runs (165 atoms): 471 to 678 s each on 16 vCPUs (AMD EPYC)."]}